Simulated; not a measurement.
{"material": "P6₃/mmc Nb₄AlC₃(0001) on Im-3m Nb(110)", "family": "joints between two conductors", "design": {"substrate": "Nb", "film": "Nb4AlC3", "fit": 1}, "method": "One abrupt interface between two stoichiometric slabs in vacuum, at 0 K, with the film strained to the substrate. Indices are on the axes of each space group's standard setting. Each crystal was relaxed beforehand in r²SCAN+rVV10 in VASP. The learned potential PET-MAD ranked its faces and endings, and with D3 chose the arrangement, and but for magnetic metals and some other magnets set the film's thinning and inner displacements and each slab's far face, which DFT holds as they are. r²SCAN+rVV10 in our DFT code (PAW, 480 eV, dipole correction) relaxed up to 6 Å on each side of the interface, and the same atoms of each slab alone, for up to three pairs of endings. The values are those of the pair with the highest work of separation less the cost of its two cuts, which is the potential's less what the bare slabs gain in DFT.", "check_against_measurements": {"summary": "The works were compared with published values for 30 pairs. The 6 pairs of solid elements, whose values rest on estimated surface energies, were 0.27 J/m² off (root mean square), but the 24 of a metal on a carbide, nitride or boride, mostly measured as liquid drops and then raised by 28% (the median by which the solid metals' calculated surface energies exceed their liquids' measured surface tensions), were 1.3 J/m² too high on average, and their differences hardly beat predicting none (1.15 against 1.26 J/m²). The work functions of 41 faces, nearly all of elements, were 0.31 eV off, and 0.11 eV too low on average. Works between other compounds, and the distance, are unchecked. About a fifth of the library was added after this comparison: most of its magnets, ordered alloys and semimetals, every crystal of over 24 atoms, and those with Pr, Nd or a noble gas.", "properties": {"work of separation": {"bar": "missed, with an error in a change of 1.18 J/m², against a bar of 0.45 and 1.44 for predicting no change", "least_change_taken_as_resolved": "1.45 J/m²"}, "contact potential": {"bar": "missed, with an error in a change of 0.41 eV, against a bar of 0.30 and 0.82 for predicting no change", "least_change_taken_as_resolved": "0.45 eV"}}}, "warnings": ["Nothing tests how far the two crystals would react in time, or whether this interface could be grown. Other faces, endings or oxygen contents can give very different values."], "substrate": {"formula": "Nb", "space_group": "Im-3m", "lattice_lengths_A": [3.294, 3.294, 3.294], "face": "(110)", "cells_in_the_ending": 1, "outer_planes_before_relaxing": "Nb, Nb at 2.3 Å", "bare_work_function_eV": 4.7}, "film": {"formula": "Nb4AlC3", "space_group": "P6_3/mmc", "lattice_lengths_A": [3.135, 3.135, 24.262], "face": "(0001)", "cells_in_the_ending": 1, "outer_planes_before_relaxing": "Nb, C at 1.2 Å, Nb at 2.5 Å", "on_the_relaxed_bare_face": "each element's outermost atom lies at a depth of 0.0 Å for Nb, 1.1 Å for C and 9.8 Å for Al", "note": "The lattice lengths are the unstrained crystal's, and the bare levels the strained film's.", "bare_work_function_eV": 4.58}, "fit": "9 cells of Nb₄AlC₃(0001) on 10 of Nb(110), with [1-100] along [1-13], in 76.7 Å² and 122 atoms; the film is strained by +1.1% and −0.9% in the plane and +0.1% along its normal", "values": {"work_of_separation_J_per_m2": 4.85, "shortest_distance_across_A": 2.89, "contact_potential_eV": -0.12}, "standard_errors": {}, "definitions": {"work_of_separation_J_per_m2": "The energy to part the interface into two relaxed slabs, with the film still strained.", "shortest_distance_across_A": "The shortest distance between an atom of the substrate and one of the film.", "contact_potential_eV": "The film's work function less the substrate's, on the bare faces that join."}, "search": ["the learned potential PET-MAD, with D3's dispersion, relaxed 32 placings of 2 pairs of endings, and has a work of separation of 5.23 J/m² for this one", "Nb₄AlC₃ ends, before relaxing and in one cell of its face, in Nb, C at 1.2 Å, Nb at 2.5 Å"], "other_endings": ["in the same DFT with Nb₄AlC₃ ending in Al, Nb at 2.3 Å, which ranks 0.50 J/m² behind: contact potential −0.41 eV and work of separation 4.39 J/m², with a bare work function of 4.29 eV for Nb₄AlC₃ and Al–Nb nearest across (its joined cell's furthest atom, of Al, moved 0.60 Å)"], "bonding": "shortest distance across 2.89 Å (Nb–Nb, the film's atom first); contacts within 1.17 times their covalent radii and 0.7 Å of both atoms' shortest: Nb–Nb 37.8 per nm² at 2.89–3.59 Å", "structure": {"cell_A": [[0.951, 5.379, 0.0], [-14.264, 0.0, 0.0], [0.0, 0.0, 34.56]], "symbols": "Nb Nb Nb Nb Nb Nb Nb Nb Nb Nb Nb Nb Nb Nb Nb Nb Nb Nb Nb Nb Nb Nb Nb Nb Nb Nb Nb Nb Nb Nb Nb Nb Nb Nb Nb Nb Nb Nb Nb Nb Nb Nb Nb Nb Nb Nb Nb Nb Nb Nb Al Nb C Nb C Nb C Nb Al Nb C Nb C Nb C Nb Al Nb C Nb C Nb C Nb Al Nb C Nb C Nb C Nb Al Nb C Nb C Nb C Nb Al Nb C Nb C Nb C Nb Al Nb C Nb C Nb C Nb Al Nb C Nb C Nb C Nb Al Nb C Nb C Nb C Nb", "substrate_atoms": 50, "positions_from_the_learned_potential_A": [[-10.46, 5.38, 6.52], [-10.46, 1.34, 8.75], [-11.41, -0.0, 11.09], [-10.45, 1.35, 13.44], [-11.4, 0.08, 15.76], [-12.37, 2.69, 6.52], [-11.41, 4.03, 8.75], [-12.36, 2.69, 11.09], [-11.4, 4.08, 13.43], [-12.32, 2.86, 15.75], [-7.61, 5.38, 6.52], [-7.61, 1.34, 8.75], [-8.56, -0.0, 11.09], [-7.62, 1.28, 13.44], [-7.63, 5.24, 15.76], [-9.51, 2.69, 6.52], [-8.56, 4.03, 8.75], [-9.51, 2.69, 11.09], [-8.56, 4.0, 13.44], [-9.52, 2.66, 15.77], [-4.76, 5.38, 6.52], [-4.76, 1.34, 8.75], [-5.71, -0.0, 11.09], [-4.76, 1.29, 13.41], [-4.77, 5.17, 15.73], [-6.66, 2.69, 6.52], [-5.71, 4.03, 8.75], [-6.66, 2.69, 11.09], [-5.72, 3.96, 13.43], [-6.69, 2.48, 15.74], [-1.9, 5.38, 6.52], [-1.9, 1.34, 8.75], [-2.85, -0.0, 11.09], [-1.9, 1.38, 13.39], [-2.8, 0.01, 15.71], [-3.81, 2.69, 6.52], [-2.86, 4.03, 8.75], [-3.8, 2.69, 11.09], [-2.86, 4.02, 13.39], [-3.78, 2.56, 15.74], [0.95, 5.38, 6.52], [-13.32, 1.34, 8.75], [0.0, 0.0, 11.09], [-13.29, 1.41, 13.43], [-14.2, 0.2, 15.71], [-0.95, 2.69, 6.52], [-0.0, 4.03, 8.75], [-0.95, 2.69, 11.09], [0.01, 4.09, 13.41], [-0.88, 2.84, 15.69], [-9.64, 4.88, 28.04], [-8.29, 3.69, 25.83], [-8.93, 0.1, 24.66], [-9.67, 4.88, 23.36], [-8.31, 3.68, 22.03], [-8.94, 0.09, 20.72], [-9.7, 4.87, 19.4], [-8.34, 3.71, 18.21], [-13.66, 0.1, 28.04], [-11.35, 4.29, 25.83], [-11.99, 0.7, 24.66], [-13.68, 0.1, 23.36], [-11.37, 4.27, 22.03], [-12.01, 0.67, 20.7], [-13.71, 0.05, 19.39], [-11.39, 4.24, 18.2], [-11.65, 2.49, 28.04], [-10.29, 1.3, 25.83], [-9.98, 3.09, 24.66], [-11.68, 2.49, 23.36], [-10.32, 1.28, 22.03], [-10.0, 3.06, 20.71], [-11.71, 2.46, 19.39], [-10.34, 1.29, 18.21], [-2.46, 0.7, 28.04], [-0.15, 4.88, 25.83], [-0.79, 1.29, 24.66], [-2.48, 0.7, 23.36], [-0.17, 4.86, 22.03], [-0.81, 1.27, 20.69], [-2.51, 0.66, 19.38], [-0.19, 4.8, 18.2], [-0.45, 3.09, 28.04], [-13.36, 1.89, 25.83], [-13.05, 3.68, 24.66], [-0.48, 3.09, 23.36], [-13.38, 1.87, 22.03], [-13.07, 3.65, 20.7], [-0.5, 3.04, 19.4], [-13.39, 1.82, 18.2], [-5.52, 1.3, 28.04], [-4.17, 0.1, 25.83], [-3.85, 1.89, 24.66], [-5.55, 1.29, 23.36], [-4.18, 0.1, 22.02], [-3.86, 1.9, 20.7], [-5.57, 1.32, 19.37], [-4.23, 0.11, 18.2], [-3.52, 3.69, 28.04], [-2.16, 2.49, 25.83], [-1.85, 4.28, 24.66], [-3.54, 3.68, 23.36], [-2.17, 2.48, 22.03], [-1.86, 4.28, 20.69], [-3.56, 3.69, 19.37], [-2.21, 2.44, 18.21], [-8.59, 1.89, 28.04], [-7.23, 0.7, 25.83], [-6.92, 2.49, 24.66], [-8.61, 1.89, 23.36], [-7.24, 0.7, 22.03], [-6.93, 2.49, 20.71], [-8.64, 1.9, 19.39], [-7.29, 0.75, 18.2], [-6.58, 4.29, 28.04], [-5.22, 3.09, 25.83], [-4.91, 4.88, 24.66], [-6.61, 4.28, 23.36], [-5.23, 3.09, 22.02], [-4.91, 4.89, 20.7], [-6.63, 4.31, 19.38], [-5.29, 3.14, 18.19]], "relaxed_positions_A": [[-10.46, 5.38, 6.52], [-10.46, 1.34, 8.75], [-11.41, 0.0, 11.09], [-10.45, 1.35, 13.45], [-11.39, 0.05, 15.74], [-12.37, 2.69, 6.52], [-11.41, 4.03, 8.75], [-12.36, 2.69, 11.09], [-11.4, 4.06, 13.44], [-12.32, 2.83, 15.74], [-7.61, 5.38, 6.52], [-7.61, 1.34, 8.75], [-8.56, 0.0, 11.09], [-7.59, 1.28, 13.43], [-7.62, 5.26, 15.73], [-9.51, 2.69, 6.52], [-8.56, 4.03, 8.75], [-9.51, 2.69, 11.09], [-8.55, 4.0, 13.44], [-9.51, 2.64, 15.74], [-4.76, 5.38, 6.52], [-4.76, 1.34, 8.75], [-5.71, 0.0, 11.09], [-4.74, 1.3, 13.38], [-4.78, 5.28, 15.72], [-6.66, 2.69, 6.52], [-5.71, 4.03, 8.75], [-6.66, 2.69, 11.09], [-5.68, 3.96, 13.4], [-6.69, 2.55, 15.71], [-1.9, 5.38, 6.52], [-1.9, 1.34, 8.75], [-2.85, 0.0, 11.09], [-1.91, 1.4, 13.37], [-2.79, 0.01, 15.72], [-3.81, 2.69, 6.52], [-2.86, 4.03, 8.75], [-3.8, 2.69, 11.09], [-2.85, 4.03, 13.37], [-3.79, 2.64, 15.73], [0.95, 5.38, 6.52], [-13.32, 1.34, 8.75], [0.0, 0.0, 11.09], [-13.31, 1.4, 13.43], [-14.2, 0.16, 15.71], [-0.95, 2.69, 6.52], [-0.0, 4.03, 8.75], [-0.95, 2.69, 11.09], [-0.0, 4.11, 13.4], [-0.87, 2.8, 15.68], [-9.68, 4.88, 28.05], [-8.32, 3.69, 25.84], [-8.96, 0.1, 24.67], [-9.7, 4.88, 23.37], [-8.34, 3.69, 22.04], [-8.97, 0.09, 20.71], [-9.72, 4.88, 19.42], [-8.36, 3.72, 18.22], [-13.69, 0.1, 28.05], [-11.39, 4.29, 25.84], [-12.02, 0.7, 24.67], [-13.72, 0.1, 23.37], [-11.4, 4.27, 22.05], [-12.04, 0.67, 20.7], [-13.73, 0.06, 19.41], [-11.4, 4.24, 18.22], [-11.69, 2.49, 28.05], [-10.33, 1.3, 25.84], [-10.02, 3.09, 24.67], [-11.71, 2.49, 23.37], [-10.35, 1.29, 22.05], [-10.03, 3.07, 20.71], [-11.72, 2.46, 19.42], [-10.35, 1.29, 18.22], [-2.49, 0.7, 28.05], [-0.19, 4.88, 25.84], [-0.82, 1.29, 24.67], [-2.52, 0.7, 23.37], [-0.2, 4.87, 22.05], [-0.84, 1.27, 20.7], [-2.53, 0.66, 19.4], [-0.2, 4.81, 18.22], [-0.49, 3.09, 28.05], [-13.39, 1.89, 25.84], [-13.08, 3.68, 24.67], [-0.51, 3.09, 23.37], [-13.41, 1.88, 22.05], [-13.1, 3.66, 20.7], [-0.52, 3.04, 19.4], [-13.4, 1.82, 18.23], [-5.56, 1.3, 28.05], [-4.2, 0.1, 25.84], [-3.89, 1.89, 24.67], [-5.58, 1.29, 23.37], [-4.21, 0.09, 22.04], [-3.9, 1.89, 20.7], [-5.59, 1.31, 19.4], [-4.25, 0.09, 18.22], [-3.55, 3.69, 28.05], [-2.19, 2.49, 25.84], [-1.88, 4.28, 24.67], [-3.58, 3.68, 23.37], [-2.21, 2.48, 22.04], [-1.89, 4.27, 20.69], [-3.58, 3.67, 19.4], [-2.23, 2.44, 18.22], [-8.62, 1.89, 28.05], [-7.26, 0.7, 25.84], [-6.95, 2.49, 24.67], [-8.65, 1.89, 23.37], [-7.28, 0.7, 22.04], [-6.96, 2.5, 20.7], [-8.66, 1.91, 19.41], [-7.31, 0.75, 18.21], [-6.62, 4.28, 28.05], [-5.26, 3.09, 25.84], [-4.95, 4.88, 24.67], [-6.64, 4.28, 23.37], [-5.27, 3.09, 22.04], [-4.95, 4.89, 20.7], [-6.65, 4.31, 19.4], [-5.31, 3.12, 18.21]], "largest_force_eV_per_A": 0.016}, "run_times": ["structure search with the learned potential PET-MAD and D3 (122 atoms): 93 s on 16 vCPUs (Intel Xeon).", "r²SCAN+rVV10 relaxation of a slab in our DFT code, 5 runs (50 to 122 atoms): 27 to 472 s each on 16 vCPUs (AMD EPYC, Intel Xeon).", "r²SCAN+rVV10 single point of a slab in our DFT code, 5 runs (50 to 122 atoms): 11 to 168 s each on 16 vCPUs (AMD EPYC)."]}